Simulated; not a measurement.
{"material": "amorphous Tm₀.₉Ti₀.₁O₁.₅₅ on 4H-SiC", "family": "amorphous insulators on GaN and silicon carbide", "design": {"channel": "4H-SiC", "host": "Tm", "guest": "Ti", "share": 0.1, "nitrogen": 0}, "what": "one periodic stack of amorphous Tm₀.₉Ti₀.₁O₁.₅₅ and 4H-SiC(0001), with two interfaces", "formula": "Ti4Tm32C120H24O68Si120", "method": "Quenched from the melt with the learned potential PET-MAD, and partly relaxed in r²SCAN (our DFT code) with the channel's inner planes held. The barriers use this stack's line-up, HSE06 edges for the channel, and dielectric-dependent PBE0 edges for the vibrating glass. The channel is two mirrored halves, whose backs are capped with hydrogen and face each other across a gap.", "check_against_measurements": {"summary": "Barriers for holes were compared with 18 photoemission values from three groups, mostly of simple oxides on GaN. A change of insulator within one group's values was 0.63 eV off, against 1.03 eV for predicting no change, but among the metal oxides alone it was hardly better than predicting no change. Barriers for electrons failed the same check (1.6 eV off, no better than no change), and oxynitrides, the interface's own dipole and the other properties are unchecked.", "properties": {"barrier for holes": {"bar": "missed, with an error in a change of 0.63 eV, where 0.5 was allowed and predicting no change gives 1.03", "least_change_taken_as_resolved": "0.65 eV"}}, "failed": {"barrier for electrons": "an error in a change of 1.63 eV, against a bar of 0.50 and 1.60 for predicting no change"}}, "known_limit": "Against 12 measured cases on GaN and SiC, ten of this method's conduction edges were within about 0.8 eV, as often high as low. MgO's was about 3 eV too low, and that of an oxide of Al and Ti 1.5 eV too high. So a change in the barrier for electrons between insulators was no better than predicting none. Where our DFT code holds a lanthanide's 4f shell in the core, it uses pslibrary's PAW files with an added f projector. That projector was set by agreement with VASP, so a repeat in VASP isn't wholly independent.", "caveats": ["The learned potential treated Tm as Lu. DFT has Tm with its 4f shell in the core, so the edges leave out any 4f levels.", "By our own rule, a cell is partly crystallised if its cations' strongest Bragg peak is over half a perfect crystal's. Glassy ones have 0.15 to 0.4 of it, and some lie between.", "The hybrid's gaps of these glasses can miss those of real films by about 2 eV either way. Silica's is 9.9 eV against a measured 8.9 (Afanas'ev and Stesmans, 2000), and MgO's barriers on GaN are 2.3 eV for holes and 0.1 for electrons, against a measured 1.2 and 2.8 (Supardan and colleagues, 2019)."], "quench_ps": 13.8, "partly_crystallised": false, "strongest_bragg_peak_of_the_cations": 0.378, "barriers_ev": {"electrons": 0.362, "holes": 2.163}, "r2scan_gap_at_one_k_point_ev": 2.191, "largest_force_left_ev_angstrom": 0.158, "structure_from_learned_potential": {"lattice_angstrom": [[9.228, 5.328, 0.0], [-9.228, 5.328, 0.0], [0.0, 0.0, 44.612]], "sites_fractional": [["Si", 0.0013, 0.4986, 0.6137], ["Si", 0.1727, 0.8398, 0.6125], ["Si", 0.0022, 0.0019, 0.6146], ["Si", 0.1646, 0.3342, 0.6148], ["Si", 0.3336, 0.6671, 0.6152], ["Si", 0.3358, 0.1743, 0.6149], ["Si", 0.5041, 0.5033, 0.614], ["Si", 0.6708, 0.8346, 0.6157], ["Si", 0.506, 0.0084, 0.6138], ["Si", 0.6691, 0.3329, 0.6154], ["Si", 0.8394, 0.6688, 0.6131], ["Si", 0.8311, 0.166, 0.6138], ["C", 0.1676, 0.6681, 0.6002], ["C", 0.3379, 0.0073, 0.6], ["C", 0.1672, 0.1694, 0.6005], ["C", 0.334, 0.5002, 0.6009], ["C", 0.5026, 0.8356, 0.6015], ["C", 0.504, 0.3364, 0.6007], ["C", 0.6706, 0.6693, 0.6003], ["C", 0.8348, 0.0006, 0.6006], ["C", 0.6698, 0.1704, 0.5991], ["C", 0.835, 0.4996, 0.6004], ["C", 0.0038, 0.8369, 0.5997], ["C", 0.9999, 0.3327, 0.6001], ["Si", 0.1668, 0.6668, 0.5578], ["Si", 0.3343, 0.0017, 0.5578], ["Si", 0.1666, 0.1672, 0.5581], ["Si", 0.3332, 0.4998, 0.5582], ["Si", 0.5006, 0.8336, 0.5585], ["Si", 0.5008, 0.3336, 0.5581], ["Si", 0.6672, 0.6673, 0.5579], ["Si", 0.8333, 0.9998, 0.5581], ["Si", 0.6672, 0.1674, 0.5575], ["Si", 0.8333, 0.4994, 0.5579], ["Si", 0.0005, 0.8341, 0.5575], ["Si", 0.9999, 0.333, 0.5577], ["C", 0.1667, 0.5, 0.5439], ["C", 0.3333, 0.8333, 0.5439], ["C", 0.1667, 1.0, 0.5439], ["C", 0.3333, 0.3333, 0.5439], ["C", 0.5, 0.6667, 0.5439], ["C", 0.5, 0.1667, 0.5439], ["C", 0.6667, 0.5, 0.5439], ["C", 0.8333, 0.8333, 0.5439], ["C", 0.6667, 1.0, 0.5439], ["C", 0.8333, 0.3333, 0.5439], ["C", 0.0, 0.6667, 0.5439], ["C", 0.0, 0.1667, 0.5439], ["Si", 0.1667, 0.5, 0.5014], ["Si", 0.3333, 0.8333, 0.5014], ["Si", 0.1667, 1.0, 0.5014], ["Si", 0.3333, 0.3333, 0.5014], ["Si", 0.5, 0.6667, 0.5014], ["Si", 0.5, 0.1667, 0.5014], ["Si", 0.6667, 0.5, 0.5014], ["Si", 0.8333, 0.8333, 0.5014], ["Si", 0.6667, 1.0, 0.5014], ["Si", 0.8333, 0.3333, 0.5014], ["Si", 0.0, 0.6667, 0.5014], ["Si", 0.0, 0.1667, 0.5014], ["C", 0.1667, 0.6667, 0.4873], ["C", 0.3333, 0.0, 0.4873], ["C", 0.1667, 0.1667, 0.4873], ["C", 0.3333, 0.5, 0.4873], ["C", 0.5, 0.8333, 0.4873], ["C", 0.5, 0.3333, 0.4873], ["C", 0.6667, 0.6667, 0.4873], ["C", 0.8333, 0.0, 0.4873], ["C", 0.6667, 0.1667, 0.4873], ["C", 0.8333, 0.5, 0.4873], ["C", 0.0, 0.8333, 0.4873], ["C", 0.0, 0.3333, 0.4873], ["Si", 0.1667, 0.6667, 0.445], ["Si", 0.3333, 0.0, 0.445], ["Si", 0.1667, 0.1667, 0.445], ["Si", 0.3333, 0.5, 0.445], ["Si", 0.5, 0.8333, 0.445], ["Si", 0.5, 0.3333, 0.445], ["Si", 0.6667, 0.6667, 0.445], ["Si", 0.8333, 0.0, 0.445], ["Si", 0.6667, 0.1667, 0.445], ["Si", 0.8333, 0.5, 0.445], ["Si", 0.0, 0.8333, 0.445], ["Si", 0.0, 0.3333, 0.445], ["C", 1.0, 0.5, 0.431], ["C", 0.1667, 0.8333, 0.431], ["C", 0.0, 0.0, 0.431], ["C", 0.1667, 0.3333, 0.431], ["C", 0.3333, 0.6667, 0.431], ["C", 0.3333, 0.1667, 0.431], ["C", 0.5, 0.5, 0.431], ["C", 0.6667, 0.8333, 0.431], ["C", 0.5, 1.0, 0.431], ["C", 0.6667, 0.3333, 0.431], ["C", 0.8333, 0.6667, 0.431], ["C", 0.8333, 0.1667, 0.431], ["Si", 1.0, 0.5, 0.3885], ["Si", 0.1667, 0.8333, 0.3885], ["Si", 0.0, 0.0, 0.3885], ["Si", 0.1667, 0.3333, 0.3885], ["Si", 0.3333, 0.6667, 0.3885], ["Si", 0.3333, 0.1667, 0.3885], ["Si", 0.5, 0.5, 0.3885], ["Si", 0.6667, 0.8333, 0.3885], ["Si", 0.5, 1.0, 0.3885], ["Si", 0.6667, 0.3333, 0.3885], ["Si", 0.8333, 0.6667, 0.3885], ["Si", 0.8333, 0.1667, 0.3885], ["C", 0.1667, 0.6667, 0.3744], ["C", 0.3333, 0.0, 0.3744], ["C", 0.1667, 0.1667, 0.3744], ["C", 0.3333, 0.5, 0.3744], ["C", 0.5, 0.8333, 0.3744], ["C", 0.5, 0.3333, 0.3744], ["C", 0.6667, 0.6667, 0.3744], ["C", 0.8333, 0.0, 0.3744], ["C", 0.6667, 0.1667, 0.3744], ["C", 0.8333, 0.5, 0.3744], ["C", 0.0, 0.8333, 0.3744], ["C", 0.0, 0.3333, 0.3744], ["H", 0.1667, 0.6667, 0.3504], ["H", 0.3333, 0.0, 0.3504], ["H", 0.1667, 0.1667, 0.3504], ["H", 0.3333, 0.5, 0.3504], ["H", 0.5, 0.8333, 0.3504], ["H", 0.5, 0.3333, 0.3504], ["H", 0.6667, 0.6667, 0.3504], ["H", 0.8333, 0.0, 0.3504], ["H", 0.6667, 0.1667, 0.3504], ["H", 0.8333, 0.5, 0.3504], ["H", 0.0, 0.8333, 0.3504], ["H", 0.0, 0.3333, 0.3504], ["Si", 0.997, 0.4987, 0.9995], ["Si", 0.1613, 0.8311, 0.999], ["Si", 0.9991, 0.0005, 0.9986], ["Si", 0.1631, 0.3298, 0.9998], ["Si", 0.329, 0.6664, 0.9987], ["Si", 0.332, 0.1669, 0.0011], ["Si", 0.4989, 0.5001, 0.9996], ["Si", 0.6644, 0.8337, 0.9979], ["Si", 0.4935, 0.9977, 0.9998], ["Si", 0.6638, 0.3269, 0.0005], ["Si", 0.8311, 0.6689, 0.0018], ["Si", 0.8269, 0.1633, 0.0003], ["C", 0.1635, 0.6656, 0.0134], ["C", 0.3282, 0.9974, 0.0141], ["C", 0.1641, 0.1654, 0.0142], ["C", 0.331, 0.499, 0.013], ["C", 0.4981, 0.8321, 0.0129], ["C", 0.4996, 0.3344, 0.0142], ["C", 0.6627, 0.6676, 0.0137], ["C", 0.8306, 0.9977, 0.0131], ["C", 0.6616, 0.1619, 0.0148], ["C", 0.8306, 0.4991, 0.0138], ["C", 0.9985, 0.8344, 0.0141], ["C", 0.9966, 0.3316, 0.0135], ["Si", 0.1662, 0.6666, 0.0561], ["Si", 0.3323, 0.9992, 0.0564], ["Si", 0.1658, 0.1662, 0.0564], ["Si", 0.333, 0.4999, 0.056], ["Si", 0.5001, 0.8331, 0.0559], ["Si", 0.5001, 0.3339, 0.0565], ["Si", 0.6656, 0.6672, 0.0564], ["Si", 0.8326, 0.9991, 0.056], ["Si", 0.6656, 0.1656, 0.0567], ["Si", 0.8331, 0.4998, 0.0564], ["Si", 0.0003, 0.8341, 0.0564], ["Si", 0.9995, 0.3331, 0.0562], ["C", 0.1667, 0.5, 0.0704], ["C", 0.3333, 0.8333, 0.0704], ["C", 0.1667, 1.0, 0.0704], ["C", 0.3333, 0.3333, 0.0704], ["C", 0.5, 0.6667, 0.0704], ["C", 0.5, 0.1667, 0.0704], ["C", 0.6667, 0.5, 0.0704], ["C", 0.8333, 0.8333, 0.0704], ["C", 0.6667, 1.0, 0.0704], ["C", 0.8333, 0.3333, 0.0704], ["C", 0.0, 0.6667, 0.0704], ["C", 0.0, 0.1667, 0.0704], ["Si", 0.1667, 0.5, 0.1129], ["Si", 0.3333, 0.8333, 0.1129], ["Si", 0.1667, 1.0, 0.1129], ["Si", 0.3333, 0.3333, 0.1129], ["Si", 0.5, 0.6667, 0.1129], ["Si", 0.5, 0.1667, 0.1129], ["Si", 0.6667, 0.5, 0.1129], ["Si", 0.8333, 0.8333, 0.1129], ["Si", 0.6667, 1.0, 0.1129], ["Si", 0.8333, 0.3333, 0.1129], ["Si", 0.0, 0.6667, 0.1129], ["Si", 0.0, 0.1667, 0.1129], ["C", 0.1667, 0.6667, 0.127], ["C", 0.3333, 0.0, 0.127], ["C", 0.1667, 0.1667, 0.127], ["C", 0.3333, 0.5, 0.127], ["C", 0.5, 0.8333, 0.127], ["C", 0.5, 0.3333, 0.127], ["C", 0.6667, 0.6667, 0.127], ["C", 0.8333, 0.0, 0.127], ["C", 0.6667, 0.1667, 0.127], ["C", 0.8333, 0.5, 0.127], ["C", 0.0, 0.8333, 0.127], ["C", 0.0, 0.3333, 0.127], ["Si", 0.1667, 0.6667, 0.1693], ["Si", 0.3333, 0.0, 0.1693], ["Si", 0.1667, 0.1667, 0.1693], ["Si", 0.3333, 0.5, 0.1693], ["Si", 0.5, 0.8333, 0.1693], ["Si", 0.5, 0.3333, 0.1693], ["Si", 0.6667, 0.6667, 0.1693], ["Si", 0.8333, 0.0, 0.1693], ["Si", 0.6667, 0.1667, 0.1693], ["Si", 0.8333, 0.5, 0.1693], ["Si", 0.0, 0.8333, 0.1693], ["Si", 0.0, 0.3333, 0.1693], ["C", 1.0, 0.5, 0.1833], ["C", 0.1667, 0.8333, 0.1833], ["C", 0.0, 0.0, 0.1833], ["C", 0.1667, 0.3333, 0.1833], ["C", 0.3333, 0.6667, 0.1833], ["C", 0.3333, 0.1667, 0.1833], ["C", 0.5, 0.5, 0.1833], ["C", 0.6667, 0.8333, 0.1833], ["C", 0.5, 1.0, 0.1833], ["C", 0.6667, 0.3333, 0.1833], ["C", 0.8333, 0.6667, 0.1833], ["C", 0.8333, 0.1667, 0.1833], ["Si", 1.0, 0.5, 0.2258], ["Si", 0.1667, 0.8333, 0.2258], ["Si", 0.0, 0.0, 0.2258], ["Si", 0.1667, 0.3333, 0.2258], ["Si", 0.3333, 0.6667, 0.2258], ["Si", 0.3333, 0.1667, 0.2258], ["Si", 0.5, 0.5, 0.2258], ["Si", 0.6667, 0.8333, 0.2258], ["Si", 0.5, 1.0, 0.2258], ["Si", 0.6667, 0.3333, 0.2258], ["Si", 0.8333, 0.6667, 0.2258], ["Si", 0.8333, 0.1667, 0.2258], ["C", 0.1667, 0.6667, 0.2399], ["C", 0.3333, 0.0, 0.2399], ["C", 0.1667, 0.1667, 0.2399], ["C", 0.3333, 0.5, 0.2399], ["C", 0.5, 0.8333, 0.2399], ["C", 0.5, 0.3333, 0.2399], ["C", 0.6667, 0.6667, 0.2399], ["C", 0.8333, 0.0, 0.2399], ["C", 0.6667, 0.1667, 0.2399], ["C", 0.8333, 0.5, 0.2399], ["C", 0.0, 0.8333, 0.2399], ["C", 0.0, 0.3333, 0.2399], ["H", 0.1667, 0.6667, 0.2639], ["H", 0.3333, 0.0, 0.2639], ["H", 0.1667, 0.1667, 0.2639], ["H", 0.3333, 0.5, 0.2639], ["H", 0.5, 0.8333, 0.2639], ["H", 0.5, 0.3333, 0.2639], ["H", 0.6667, 0.6667, 0.2639], ["H", 0.8333, 0.0, 0.2639], ["H", 0.6667, 0.1667, 0.2639], ["H", 0.8333, 0.5, 0.2639], ["H", 0.0, 0.8333, 0.2639], ["H", 0.0, 0.3333, 0.2639], ["O", 0.3169, 0.2041, 0.7135], ["O", 0.8165, 0.1601, 0.9638], ["Tm", 0.0665, 0.655, 0.9255], ["Tm", 0.2159, 0.562, 0.743], ["Ti", 0.7539, 0.6407, 0.8001], ["O", 0.3366, 0.1739, 0.9648], ["O", 0.6883, 0.3706, 0.8539], ["Tm", 0.5627, 0.7311, 0.7424], ["O", 0.5113, 0.5091, 0.6508], ["O", 0.2873, 0.4766, 0.9098], ["O", 0.833, 0.1532, 0.9046], ["O", 0.244, 0.7959, 0.8301], ["O", 0.4008, 0.5888, 0.771], ["O", 0.0053, 0.0014, 0.6516], ["O", 0.5487, 0.8931, 0.7731], ["O", 0.5675, 0.0374, 0.7052], ["Tm", 0.3925, 0.8483, 0.6787], ["O", 0.1588, 0.3203, 0.9629], ["O", 0.3242, 0.2907, 0.7733], ["O", 0.875, 0.2402, 0.7008], ["Tm", 0.8524, 0.8361, 0.9332], ["O", 0.89, 0.6422, 0.7704], ["O", 0.8919, 0.6877, 0.8285], ["Tm", 0.0943, 0.7845, 0.7984], ["O", 0.3982, 0.7437, 0.7193], ["O", 0.6942, 0.7409, 0.8944], ["O", 0.9788, 0.4524, 0.9005], ["Tm", 0.5914, 0.2317, 0.8101], ["O", 0.229, 0.8273, 0.9017], ["O", 0.7482, 0.7876, 0.7771], ["Tm", 0.4079, 0.4455, 0.8062], ["Tm", 0.1364, 0.1445, 0.7519], ["O", 0.0533, 0.5353, 0.707], ["Tm", 0.0296, 0.6777, 0.6772], ["Tm", 0.7456, 0.9961, 0.7969], ["Tm", 0.6394, 0.0378, 0.929], ["Tm", 0.496, 0.3222, 0.7432], ["O", 0.8757, 0.6548, 0.9103], ["O", 0.9933, 0.4935, 0.9624], ["O", 0.4416, 0.0921, 0.8407], ["O", 0.1018, 0.9431, 0.7683], ["O", 0.5236, 0.5184, 0.7146], ["O", 0.6854, 0.8322, 0.6527], ["O", 0.3248, 0.6645, 0.6515], ["Tm", 0.4645, 0.6652, 0.9304], ["O", 0.3534, 0.3499, 0.8489], ["O", 0.2279, 0.4869, 0.814], ["Tm", 0.7429, 0.5841, 0.8695], ["O", 0.3295, 0.1915, 0.6514], ["O", 0.1532, 0.8269, 0.9621], ["O", 0.0042, 0.4919, 0.651], ["Tm", 0.986, 0.3152, 0.9357], ["O", 0.6655, 0.8315, 0.9593], ["Ti", 0.6797, 0.2034, 0.6838], ["Tm", 0.3642, 0.7221, 0.8059], ["O", 0.6778, 0.328, 0.7131], ["O", 0.4983, 0.1476, 0.7665], ["O", 0.6446, 0.9237, 0.8397], ["Tm", 0.3854, 0.9013, 0.8682], ["O", 0.6161, 0.4482, 0.7894], ["Tm", 0.6888, 0.6464, 0.6811], ["O", 0.4819, 0.9954, 0.9633], ["O", 0.6243, 0.6417, 0.8335], ["O", 0.2386, 0.7484, 0.7698], ["Tm", 0.8355, 0.2873, 0.8699], ["O", 0.2713, 0.1472, 0.9051], ["O", 0.8738, 0.6548, 0.7095], ["O", 0.1783, 0.3837, 0.7099], ["O", 0.5269, 0.845, 0.8993], ["O", 0.8239, 0.6763, 0.965], ["Tm", 0.2286, 0.4436, 0.8629], ["O", 0.5171, 0.0283, 0.65], ["O", 0.7722, 0.2042, 0.811], ["O", 0.8227, 0.1618, 0.6505], ["Tm", 0.8505, 0.0121, 0.6821], ["O", 0.0201, 0.0162, 0.7118], ["Tm", 0.9098, 0.8216, 0.7407], ["Tm", 0.3161, 0.0077, 0.9332], ["O", 0.009, 0.4435, 0.765], ["O", 0.6729, 0.3227, 0.652], ["Tm", 0.3231, 0.3204, 0.9334], ["Tm", 0.0063, 0.3214, 0.8021], ["Tm", 0.3469, 0.3763, 0.6829], ["O", 0.3278, 0.6684, 0.9622], ["O", 0.5542, 0.4324, 0.9032], ["Tm", 0.4487, 0.2411, 0.874], ["O", 0.8544, 0.6692, 0.6497], ["O", 0.5068, 0.5037, 0.9614], ["O", 0.9952, 0.9966, 0.962], ["O", 0.0138, 0.3029, 0.8496], ["Ti", 0.042, 0.3792, 0.6833], ["Tm", 0.4061, 0.9425, 0.7451], ["Tm", 0.6927, 0.4848, 0.9392], ["O", 0.1546, 0.3364, 0.6524], ["Ti", 0.5897, 0.7722, 0.8636], ["O", 0.6629, 0.3147, 0.9642], ["Tm", 0.8717, 0.4789, 0.7374], ["Tm", 0.1901, 0.0272, 0.6829], ["O", 0.2339, 0.8739, 0.7052], ["O", 0.9626, 0.1301, 0.7791], ["O", 0.7406, 0.8253, 0.7113], ["O", 0.1843, 0.8523, 0.6493], ["O", 0.3978, 0.6774, 0.8547], ["O", 0.5066, 0.0945, 0.9023]]}, "structure_after_r2scan": {"lattice_angstrom": [[9.228, 5.328, 0.0], [-9.228, 5.328, 0.0], [0.0, 0.0, 44.612]], "sites_fractional": [["Si", 0.0022, 0.4958, 0.614], ["Si", 0.1737, 0.8395, 0.6124], ["Si", 0.0044, 0.001, 0.6147], ["Si", 0.1676, 0.3333, 0.6149], ["Si", 0.3331, 0.6652, 0.6154], ["Si", 0.3375, 0.1737, 0.6145], ["Si", 0.5068, 0.5033, 0.6141], ["Si", 0.6721, 0.8339, 0.6163], ["Si", 0.506, 0.009, 0.614], ["Si", 0.6704, 0.3322, 0.6151], ["Si", 0.8428, 0.6678, 0.613], ["Si", 0.8305, 0.1638, 0.6139], ["C", 0.1678, 0.6667, 0.6004], ["C", 0.3386, 0.0066, 0.5998], ["C", 0.1688, 0.1687, 0.6006], ["C", 0.336, 0.5001, 0.6011], ["C", 0.503, 0.835, 0.6022], ["C", 0.5053, 0.3363, 0.6006], ["C", 0.6732, 0.6693, 0.6007], ["C", 0.8361, 0.9996, 0.6009], ["C", 0.6702, 0.1693, 0.599], ["C", 0.8367, 0.4983, 0.6003], ["C", 0.0051, 0.8366, 0.5995], ["C", 0.001, 0.3305, 0.6005], ["Si", 0.1666, 0.6664, 0.558], ["Si", 0.3344, 0.0016, 0.5577], ["Si", 0.1667, 0.167, 0.5581], ["Si", 0.3335, 0.4997, 0.5583], ["Si", 0.5007, 0.8336, 0.5588], ["Si", 0.501, 0.3336, 0.5581], ["Si", 0.6678, 0.6674, 0.5581], ["Si", 0.8335, 0.9996, 0.5583], ["Si", 0.6671, 0.1672, 0.5575], ["Si", 0.8336, 0.4991, 0.5579], ["Si", 0.0007, 0.8341, 0.5576], ["Si", 0.0, 0.3325, 0.5579], ["C", 0.1667, 0.5, 0.5439], ["C", 0.3333, 0.8333, 0.5439], ["C", 0.1667, 1.0, 0.5439], ["C", 0.3333, 0.3333, 0.5439], ["C", 0.5, 0.6667, 0.5439], ["C", 0.5, 0.1667, 0.5439], ["C", 0.6667, 0.5, 0.5439], ["C", 0.8333, 0.8333, 0.5439], ["C", 0.6667, 1.0, 0.5439], ["C", 0.8333, 0.3333, 0.5439], ["C", 0.0, 0.6667, 0.5439], ["C", 0.0, 0.1667, 0.5439], ["Si", 0.1667, 0.5, 0.5014], ["Si", 0.3333, 0.8333, 0.5014], ["Si", 0.1667, 1.0, 0.5014], ["Si", 0.3333, 0.3333, 0.5014], ["Si", 0.5, 0.6667, 0.5014], ["Si", 0.5, 0.1667, 0.5014], ["Si", 0.6667, 0.5, 0.5014], ["Si", 0.8333, 0.8333, 0.5014], ["Si", 0.6667, 1.0, 0.5014], ["Si", 0.8333, 0.3333, 0.5014], ["Si", 0.0, 0.6667, 0.5014], ["Si", 0.0, 0.1667, 0.5014], ["C", 0.1667, 0.6667, 0.4873], ["C", 0.3333, 0.0, 0.4873], ["C", 0.1667, 0.1667, 0.4873], ["C", 0.3333, 0.5, 0.4873], ["C", 0.5, 0.8333, 0.4873], ["C", 0.5, 0.3333, 0.4873], ["C", 0.6667, 0.6667, 0.4873], ["C", 0.8333, 0.0, 0.4873], ["C", 0.6667, 0.1667, 0.4873], ["C", 0.8333, 0.5, 0.4873], ["C", 0.0, 0.8333, 0.4873], ["C", 0.0, 0.3333, 0.4873], ["Si", 0.1667, 0.6667, 0.445], ["Si", 0.3333, 0.0, 0.445], ["Si", 0.1667, 0.1667, 0.445], ["Si", 0.3333, 0.5, 0.445], ["Si", 0.5, 0.8333, 0.445], ["Si", 0.5, 0.3333, 0.445], ["Si", 0.6667, 0.6667, 0.445], ["Si", 0.8333, 0.0, 0.445], ["Si", 0.6667, 0.1667, 0.445], ["Si", 0.8333, 0.5, 0.445], ["Si", 0.0, 0.8333, 0.445], ["Si", 0.0, 0.3333, 0.445], ["C", 1.0, 0.5, 0.431], ["C", 0.1667, 0.8333, 0.431], ["C", 0.0, 0.0, 0.431], ["C", 0.1667, 0.3333, 0.431], ["C", 0.3333, 0.6667, 0.431], ["C", 0.3333, 0.1667, 0.431], ["C", 0.5, 0.5, 0.431], ["C", 0.6667, 0.8333, 0.431], ["C", 0.5, 1.0, 0.431], ["C", 0.6667, 0.3333, 0.431], ["C", 0.8333, 0.6667, 0.431], ["C", 0.8333, 0.1667, 0.431], ["Si", 1.0, 0.5, 0.3885], ["Si", 0.1667, 0.8333, 0.3885], ["Si", 0.0, 0.0, 0.3885], ["Si", 0.1667, 0.3333, 0.3885], ["Si", 0.3333, 0.6667, 0.3885], ["Si", 0.3333, 0.1667, 0.3885], ["Si", 0.5, 0.5, 0.3885], ["Si", 0.6667, 0.8333, 0.3885], ["Si", 0.5, 1.0, 0.3885], ["Si", 0.6667, 0.3333, 0.3885], ["Si", 0.8333, 0.6667, 0.3885], ["Si", 0.8333, 0.1667, 0.3885], ["C", 0.1667, 0.6667, 0.3744], ["C", 0.3333, 0.0, 0.3744], ["C", 0.1667, 0.1667, 0.3744], ["C", 0.3333, 0.5, 0.3744], ["C", 0.5, 0.8333, 0.3744], ["C", 0.5, 0.3333, 0.3744], ["C", 0.6667, 0.6667, 0.3744], ["C", 0.8333, 0.0, 0.3744], ["C", 0.6667, 0.1667, 0.3744], ["C", 0.8333, 0.5, 0.3744], ["C", 0.0, 0.8333, 0.3744], ["C", 0.0, 0.3333, 0.3744], ["H", 0.1667, 0.6667, 0.3504], ["H", 0.3333, 0.0, 0.3504], ["H", 0.1667, 0.1667, 0.3504], ["H", 0.3333, 0.5, 0.3504], ["H", 0.5, 0.8333, 0.3504], ["H", 0.5, 0.3333, 0.3504], ["H", 0.6667, 0.6667, 0.3504], ["H", 0.8333, 0.0, 0.3504], ["H", 0.6667, 0.1667, 0.3504], ["H", 0.8333, 0.5, 0.3504], ["H", 0.0, 0.8333, 0.3504], ["H", 0.0, 0.3333, 0.3504], ["Si", 0.996, 0.4971, 1.0], ["Si", 0.1647, 0.8333, 0.999], ["Si", 0.9984, 0.9989, 0.9985], ["Si", 0.1641, 0.3284, 0.001], ["Si", 0.3263, 0.665, 0.9993], ["Si", 0.3305, 0.1638, 0.0021], ["Si", 0.4971, 0.5008, 0.9997], ["Si", 0.6655, 0.8321, 0.9981], ["Si", 0.4995, 0.998, 0.0001], ["Si", 0.6589, 0.3266, 0.0004], ["Si", 0.8294, 0.6633, 0.0005], ["Si", 0.8303, 0.166, 0.0005], ["C", 0.1621, 0.6655, 0.0135], ["C", 0.3321, 0.9969, 0.0142], ["C", 0.163, 0.1627, 0.0148], ["C", 0.33, 0.4996, 0.0136], ["C", 0.4979, 0.8297, 0.0129], ["C", 0.4967, 0.334, 0.0144], ["C", 0.6643, 0.6665, 0.0134], ["C", 0.8308, 0.9982, 0.013], ["C", 0.6639, 0.1639, 0.0147], ["C", 0.8291, 0.4962, 0.0137], ["C", 0.9977, 0.8317, 0.0133], ["C", 0.9984, 0.3322, 0.014], ["Si", 0.1658, 0.6665, 0.0561], ["Si", 0.333, 0.9989, 0.0564], ["Si", 0.1655, 0.1655, 0.0566], ["Si", 0.3328, 0.5, 0.0562], ["Si", 0.5, 0.8325, 0.0559], ["Si", 0.4996, 0.334, 0.0565], ["Si", 0.666, 0.6669, 0.0561], ["Si", 0.8326, 0.9991, 0.0558], ["Si", 0.6661, 0.166, 0.0566], ["Si", 0.8327, 0.4993, 0.0563], ["Si", 0.9999, 0.8332, 0.0559], ["Si", 0.9997, 0.3332, 0.0564], ["C", 0.1667, 0.5, 0.0704], ["C", 0.3333, 0.8333, 0.0704], ["C", 0.1667, 1.0, 0.0704], ["C", 0.3333, 0.3333, 0.0704], ["C", 0.5, 0.6667, 0.0704], ["C", 0.5, 0.1667, 0.0704], ["C", 0.6667, 0.5, 0.0704], ["C", 0.8333, 0.8333, 0.0704], ["C", 0.6667, 1.0, 0.0704], ["C", 0.8333, 0.3333, 0.0704], ["C", 0.0, 0.6667, 0.0704], ["C", 0.0, 0.1667, 0.0704], ["Si", 0.1667, 0.5, 0.1129], ["Si", 0.3333, 0.8333, 0.1129], ["Si", 0.1667, 1.0, 0.1129], ["Si", 0.3333, 0.3333, 0.1129], ["Si", 0.5, 0.6667, 0.1129], ["Si", 0.5, 0.1667, 0.1129], ["Si", 0.6667, 0.5, 0.1129], ["Si", 0.8333, 0.8333, 0.1129], ["Si", 0.6667, 1.0, 0.1129], ["Si", 0.8333, 0.3333, 0.1129], ["Si", 0.0, 0.6667, 0.1129], ["Si", 0.0, 0.1667, 0.1129], ["C", 0.1667, 0.6667, 0.127], ["C", 0.3333, 0.0, 0.127], ["C", 0.1667, 0.1667, 0.127], ["C", 0.3333, 0.5, 0.127], ["C", 0.5, 0.8333, 0.127], ["C", 0.5, 0.3333, 0.127], ["C", 0.6667, 0.6667, 0.127], ["C", 0.8333, 0.0, 0.127], ["C", 0.6667, 0.1667, 0.127], ["C", 0.8333, 0.5, 0.127], ["C", 0.0, 0.8333, 0.127], ["C", 0.0, 0.3333, 0.127], ["Si", 0.1667, 0.6667, 0.1693], ["Si", 0.3333, 0.0, 0.1693], ["Si", 0.1667, 0.1667, 0.1693], ["Si", 0.3333, 0.5, 0.1693], ["Si", 0.5, 0.8333, 0.1693], ["Si", 0.5, 0.3333, 0.1693], ["Si", 0.6667, 0.6667, 0.1693], ["Si", 0.8333, 0.0, 0.1693], ["Si", 0.6667, 0.1667, 0.1693], ["Si", 0.8333, 0.5, 0.1693], ["Si", 0.0, 0.8333, 0.1693], ["Si", 0.0, 0.3333, 0.1693], ["C", 1.0, 0.5, 0.1833], ["C", 0.1667, 0.8333, 0.1833], ["C", 0.0, 0.0, 0.1833], ["C", 0.1667, 0.3333, 0.1833], ["C", 0.3333, 0.6667, 0.1833], ["C", 0.3333, 0.1667, 0.1833], ["C", 0.5, 0.5, 0.1833], ["C", 0.6667, 0.8333, 0.1833], ["C", 0.5, 1.0, 0.1833], ["C", 0.6667, 0.3333, 0.1833], ["C", 0.8333, 0.6667, 0.1833], ["C", 0.8333, 0.1667, 0.1833], ["Si", 1.0, 0.5, 0.2258], ["Si", 0.1667, 0.8333, 0.2258], ["Si", 0.0, 0.0, 0.2258], ["Si", 0.1667, 0.3333, 0.2258], ["Si", 0.3333, 0.6667, 0.2258], ["Si", 0.3333, 0.1667, 0.2258], ["Si", 0.5, 0.5, 0.2258], ["Si", 0.6667, 0.8333, 0.2258], ["Si", 0.5, 1.0, 0.2258], ["Si", 0.6667, 0.3333, 0.2258], ["Si", 0.8333, 0.6667, 0.2258], ["Si", 0.8333, 0.1667, 0.2258], ["C", 0.1667, 0.6667, 0.2399], ["C", 0.3333, 0.0, 0.2399], ["C", 0.1667, 0.1667, 0.2399], ["C", 0.3333, 0.5, 0.2399], ["C", 0.5, 0.8333, 0.2399], ["C", 0.5, 0.3333, 0.2399], ["C", 0.6667, 0.6667, 0.2399], ["C", 0.8333, 0.0, 0.2399], ["C", 0.6667, 0.1667, 0.2399], ["C", 0.8333, 0.5, 0.2399], ["C", 0.0, 0.8333, 0.2399], ["C", 0.0, 0.3333, 0.2399], ["H", 0.1667, 0.6667, 0.2639], ["H", 0.3333, 0.0, 0.2639], ["H", 0.1667, 0.1667, 0.2639], ["H", 0.3333, 0.5, 0.2639], ["H", 0.5, 0.8333, 0.2639], ["H", 0.5, 0.3333, 0.2639], ["H", 0.6667, 0.6667, 0.2639], ["H", 0.8333, 0.0, 0.2639], ["H", 0.6667, 0.1667, 0.2639], ["H", 0.8333, 0.5, 0.2639], ["H", 0.0, 0.8333, 0.2639], ["H", 0.0, 0.3333, 0.2639], ["O", 0.3388, 0.2026, 0.7131], ["O", 0.8314, 0.172, 0.9637], ["Tm", 0.1219, 0.6719, 0.9289], ["Tm", 0.2382, 0.5625, 0.7442], ["Ti", 0.7875, 0.642, 0.7994], ["O", 0.3292, 0.1608, 0.9658], ["O", 0.7259, 0.3843, 0.85], ["Tm", 0.5861, 0.7252, 0.7425], ["O", 0.5191, 0.5118, 0.6508], ["O", 0.2732, 0.4652, 0.9123], ["O", 0.8646, 0.1408, 0.9047], ["O", 0.2842, 0.8054, 0.8311], ["O", 0.4241, 0.5863, 0.7718], ["O", 0.0106, 0.001, 0.6518], ["O", 0.5792, 0.8923, 0.7722], ["O", 0.6024, 0.0333, 0.7037], ["Tm", 0.4191, 0.846, 0.6786], ["O", 0.1631, 0.3169, 0.9643], ["O", 0.3561, 0.2862, 0.7736], ["O", 0.9048, 0.2426, 0.6997], ["Tm", 0.8705, 0.8263, 0.9324], ["O", 0.9285, 0.6522, 0.7703], ["O", 0.9333, 0.7018, 0.8273], ["Tm", 0.1319, 0.797, 0.7984], ["O", 0.4215, 0.7405, 0.7198], ["O", 0.7668, 0.7737, 0.8868], ["O", 0.9243, 0.4286, 0.9055], ["Tm", 0.6254, 0.2376, 0.8089], ["O", 0.2889, 0.8361, 0.9045], ["O", 0.7772, 0.7878, 0.777], ["Tm", 0.4397, 0.4447, 0.8058], ["Tm", 0.1629, 0.152, 0.7518], ["O", 0.0774, 0.5413, 0.7082], ["Tm", 0.0431, 0.6724, 0.676], ["Tm", 0.7713, 0.9902, 0.797], ["Tm", 0.6716, 0.0256, 0.9303], ["Tm", 0.5223, 0.3202, 0.7416], ["O", 0.9461, 0.6932, 0.9106], ["O", 0.9914, 0.4928, 0.9625], ["O", 0.4873, 0.1063, 0.842], ["O", 0.1325, 0.9513, 0.7676], ["O", 0.5439, 0.5157, 0.7144], ["O", 0.6847, 0.8315, 0.6536], ["O", 0.3203, 0.6587, 0.6519], ["Tm", 0.4612, 0.6614, 0.9329], ["O", 0.3839, 0.3462, 0.8488], ["O", 0.2555, 0.4821, 0.815], ["Tm", 0.8093, 0.6043, 0.8695], ["O", 0.3349, 0.1917, 0.6512], ["O", 0.1718, 0.8379, 0.9617], ["O", 0.0068, 0.4841, 0.6514], ["Tm", 0.002, 0.3128, 0.9341], ["O", 0.6653, 0.829, 0.9595], ["Ti", 0.6956, 0.2009, 0.6809], ["Tm", 0.4007, 0.7251, 0.8076], ["O", 0.7036, 0.3246, 0.7123], ["O", 0.5336, 0.1494, 0.7654], ["O", 0.6339, 0.9005, 0.8366], ["Tm", 0.4355, 0.9126, 0.8679], ["O", 0.6518, 0.4519, 0.786], ["Tm", 0.7028, 0.6484, 0.6803], ["O", 0.5052, 0.9975, 0.9633], ["O", 0.6562, 0.6377, 0.8321], ["O", 0.2729, 0.7533, 0.7711], ["Tm", 0.8296, 0.2626, 0.8698], ["O", 0.3267, 0.1702, 0.9059], ["O", 0.8911, 0.6532, 0.7093], ["O", 0.2015, 0.3859, 0.7112], ["O", 0.565, 0.8365, 0.8994], ["O", 0.8208, 0.6571, 0.9636], ["Tm", 0.256, 0.4344, 0.8634], ["O", 0.516, 0.0324, 0.6504], ["O", 0.7956, 0.1927, 0.8148], ["O", 0.8136, 0.1519, 0.6506], ["Tm", 0.8618, 0.0151, 0.6828], ["O", 0.0404, 0.022, 0.7121], ["Tm", 0.9374, 0.8248, 0.7402], ["Tm", 0.359, 0.0238, 0.9335], ["O", 0.0295, 0.4456, 0.7668], ["O", 0.6776, 0.3236, 0.6517], ["Tm", 0.3343, 0.3199, 0.9371], ["Tm", 0.0297, 0.3267, 0.8044], ["Tm", 0.3609, 0.3721, 0.6825], ["O", 0.3153, 0.6673, 0.9622], ["O", 0.6306, 0.4629, 0.9018], ["Tm", 0.5008, 0.2659, 0.8746], ["O", 0.8647, 0.6674, 0.6495], ["O", 0.4902, 0.5086, 0.9623], ["O", 0.9947, 0.9937, 0.962], ["O", 0.0334, 0.3298, 0.8532], ["Ti", 0.0668, 0.3865, 0.6841], ["Tm", 0.4356, 0.9427, 0.7444], ["Tm", 0.7789, 0.4715, 0.9348], ["O", 0.1641, 0.3356, 0.6528], ["Ti", 0.6206, 0.7629, 0.8628], ["O", 0.6458, 0.3145, 0.9643], ["Tm", 0.8928, 0.4801, 0.7378], ["Tm", 0.2054, 0.0242, 0.6824], ["O", 0.2639, 0.8783, 0.7047], ["O", 0.9923, 0.1353, 0.7816], ["O", 0.7632, 0.8254, 0.7116], ["O", 0.1859, 0.853, 0.6492], ["O", 0.4237, 0.6581, 0.8574], ["O", 0.5631, 0.1087, 0.9016]]}, "definitions": "The barrier for holes is the channel's valence edge less the insulator's, and that for electrons is the insulator's conduction edge less the channel's. By our own rule, the glass's valence edge passes over one filled level for every 20 anions, which in oxides usually puts it 0.2 to 0.7 eV under the highest, and with nitrogen can put it further. Its conduction edge passes over up to as many empty levels that are spread over fewer than ten atoms.", "run_times": ["r²SCAN and HSE06 on the channel's crystal in our DFT code (8 atoms): 8 s on 16 vCPUs (Intel Xeon).", "melt, quench and vibrations of the glass with PET-MAD, 6 runs (102 atoms): 2,441 to 3,265 s each on 4 vCPUs (AMD EPYC).", "r²SCAN relaxation of the glass in our DFT code, 6 runs (102 atoms): 135 to 993 s each on 16 vCPUs (AMD EPYC, Intel Xeon).", "levels of the glass in our DFT code, once with HSE06 and twice with dielectric-dependent PBE0, 6 runs (102 atoms): 240 to 572 s each on 16 vCPUs (AMD EPYC, Intel Xeon).", "melt and quench of the insulator on the channel with PET-MAD, 10 runs (272 atoms): 594 to 1,373 s each on 16 vCPUs (AMD EPYC, Intel Xeon).", "r²SCAN relaxation of the stack in our DFT code, 10 runs (368 atoms): 253 to 580 s each on 16 vCPUs (Intel Xeon)."]}